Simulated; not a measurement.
{"formula": "Cs2LiRuH6", "space_group": "P-3m1", "property": "magnetic ground state among collinear orders", "method": {"name": "r²SCAN", "program": "dft", "known_error": "On insulators without a U in our tests, it told rightly whether a magnet has a net moment or is an antiferromagnet in 124 of 135, missed measured ordered moments by 0.4 μB on average, and gave an order to 9 of 22 that really have none. Its competing phases and elements may have used any of our builds. Put on one zero, their energies agreed within 0.13 meV per atom in nine of ten, but about one magnetic run in fifty ended in another state."}, "notes": ["The moments are spins alone, and a site's is that within a sphere whose radius is about 0.4 of its atom's shortest bond."], "caution": "Some of these results are doubtful; see the notes after them.", "structure": {"cell": {"a": 6.294, "c": 5.017}, "sites": [["Cs", "2d", "1/3", "2/3", 0.2378], ["Li", "1a", 0, 0, 0], ["Ru", "1b", 0, 0, 0.5], ["H", "6i", 0.1264, 0.8736, 0.7071]], "relaxed_in": "r²SCAN", "starting_structure": "a calculated one, made by putting other elements into a structure from the Materials Project or the Crystallography Open Database and relaxing it with the learned potential PET-OMat"}, "values": {"magnetic_order": "ferromagnetic", "kind_of_order_is_decided_in_this_method": false, "net_moment_μB_per_formula_unit": 1.0, "magnetisation_T": 0.068, "site_moments_μB": {"Ru": 0.52}, "list_of_orders_from_another_structure_or_filling": [{"order": "spins opposed in all of the Ru–Ru pairs at 5.00 Å and 2/3 at 6.30 Å", "energy_meV_per_magnetic_atom": -206}, {"order": "spins opposed in none of the Ru–Ru pairs at 5.00 Å and 2/3 at 6.30 Å", "energy_meV_per_magnetic_atom": -206}, {"order": "parallel spins", "energy_meV_per_magnetic_atom": 0}, {"order": "spins opposed in all of the Ru–Ru pairs at 5.00 Å and none at 6.30 Å", "energy_meV_per_magnetic_atom": 6.2}]}, "ground_state": {"method": "r²SCAN", "program": "dft", "energy_above_hull_meV_per_atom": 52}, "notes_on_the_results": {"notes": ["By their coarse meshes of k-points, the list's energies can be several meV off.", "The magnetic order is undecided, since the lowest states are too close to rank with confidence. One of them has opposed spins and no net moment, and the values are for another.", "This is the lowest state found from five collinear starts. The list's distances and energies, per Ru, are from rougher runs with fewer k-points, on the structure to which parallel spins first relaxed. With the two compared states relaxed and with the full k-points, the best other state lies within 0.1 meV per Ru of it. The gap depends on the order: in r²SCAN and on the same k-points, another state, with opposed spins and no net moment, has a gap that is 0.15 eV wider. The list leaves out the state without moments, which lies at +348. In the list, the states at 0 and +6.2 are metals.", "Parallel spins gain 225 meV per Ru by a distortion that changes the crystal's symmetry, to which an opposed order led, and the comparison allows for that.", "A distortion to a lower symmetry strains the crystal by up to 0.8% and shifts atoms by up to 0.04 Å, which is averaged out in the structure that is given.", "The list is from before parallel spins gained 225 meV per Ru, so its differences hold much of that gain, and aren't couplings of the spins.", "Without a U, the gap in r²SCAN of a compound with moments on an open d shell can be several times too narrow.", "The ground state leaves out spin–orbit coupling, which is strong on Ru, and can change or remove the moments, and with them the order and any gap."]}}